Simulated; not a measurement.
{"formula": "CaAlF5", "space_group": "C2/c", "property": "point defect", "of": {"defect": "F vacancy", "site": ["F", "8f", 0.2219, 0.0188, 0.6139]}, "method": {"name": "HSE06 supercell at one k-point, with the atoms held where r²SCAN left them after a search in PBEsol, and corrected for its size", "program": "VASP 6.6.1, with our DFT code for the band gap and the permittivities, and pydefect 0.10.1 for the correction", "known_error": "Seven anion vacancies' levels were 0.5 eV from measured ones on average."}, "notes": ["The remaining notes are on the crystal's structure and ground state.", "The gap of a halide in r²SCAN is typically 25 to 35% too narrow, by our tests."], "caution": "Some of these results are doubtful; see the notes after them.", "values": {"host_band_gap_eV": 9.63, "stable_charges": [1, 0, -1], "transition_levels": [{"charges": "+1/0", "above_valence_band_eV": 7.29, "below_conduction_band_eV": 2.34}, {"charges": "0/-1", "above_valence_band_eV": 8.09, "below_conduction_band_eV": 1.55}]}, "structure": {"cell": {"a": 8.722, "b": 6.311, "c": 7.324, "beta": 114.95}, "sites": [["Ca", "4e", 0, 0.4553, 0.25], ["Al", "4a", 0, 0, 0], ["F", "4e", 0, 0.0598, 0.25], ["F", "8f", 0.0123, 0.2836, 0.9725], ["F", "8f", 0.2219, 0.0188, 0.6139]], "relaxed_in": "r²SCAN", "starting_structure": "a measured one from the Crystallography Open Database"}, "ground_state": {"method": "r²SCAN", "program": "our DFT code", "energy_above_hull_meV_per_atom": 5, "magnetic_order": "none"}, "notes_on_the_results": {"notes": ["Charges from +1 to −1 were calculated, in a supercell of 70 atoms whose images lie 9.7 Å apart. There, at one mean-value k-point, away from Γ, VASP relaxed seven defect structures with PBEsol, and then, with r²SCAN, the best at each charge that the defect held. A relaxation stops, often at its first step in the second functional, once it is predicted to gain under 4 meV more in the first or 8 meV in the second, and that gain is counted. One that runs out of steps may have up to 50 meV left. The size correction (after Kumagai and Oba) uses a static permittivity of 4.4 to 6.6 by axis. Of three sites it is on the one that is lowest at a charge of +1, by 0.39 and 0.55 eV in PBEsol. Its other charges were started only there, and on another site its levels may differ.", "VASP then ran HSE06 on three of the defect's structures and on the perfect cell, with the atoms held. Those are the states that were stable in r²SCAN or might become so, and the hybrid hasn't tested any other charge. The valence-band top is the perfect cell's highest level, moved by r²SCAN's step from its k-point to the true top, and the gap of 9.6 eV is HSE06's by our DFT code.", "As the Fermi level rises through the gap, the defect's charge goes from +1 to 0, then −1. (+1/0) lies 7.29 eV above the valence-band top and 2.34 eV below the conduction-band bottom. (0/−1) lies 8.09 eV above the valence-band top and 1.55 eV below the conduction-band bottom.", "Counting from the valence-band top, the study from r²SCAN's energies, in the same gap, has (+1/0) at 7.13 eV; (0/−1) at 8.16 eV.", "At a charge of +1, its nearest Al (at first 1.76 Å away) moves about 0.25 Å outwards. At a charge of 0, with one unpaired electron and 46% of the atoms' spin on one Al, its nearest Al (at first 1.76 Å away) moves about 0.05 Å inwards. At a charge of −1, its nearest Al (at first 1.76 Å away) moves about 0.35 Å inwards.", "HSE06 often makes so wide a gap too narrow, by a few tenths of an eV or, in the widest, by over 2 eV, so levels may lie further from one edge or both than is given, and one just inside the true gap may be missed."]}, "run_times": {"this_property": ["Our DFT code, r²SCAN single point (14 atoms, 60 k-points): 7 s on 4 vCPUs (AMD EPYC).", "Our DFT code, HSE06 single point with band energies (14 atoms, 32 k-points, bands at 2 k-points): 44 s on 16 vCPUs (AMD EPYC).", "Our DFT code, r²SCAN single point with band energies (14 atoms, 100 k-points, bands at 4 k-points): 11 s on 4 vCPUs (AMD EPYC).", "Our DFT code, r²SCAN DFPT Γ-point phonons, permittivity and Born charges with their ground state (14 atoms, 60 k-points, further k-points of its own for the field's response): 19 s on 16 vCPUs (AMD EPYC).", "pydefect, finite-size charge corrections, 8 runs: 2 to 3 s each on 4 vCPUs, summing to 18 s.", "Its runs, timed or not, include those on the perfect crystal, and the semilocal search for the defect's structures."]}}